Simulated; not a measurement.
{"formula": "CoNi9Cu2", "space_group": "P4/mmm", "property": "magnetocrystalline anisotropy and orbital moments", "method": {"name": "r²SCAN with spin–orbit coupling, in the projected form, by second variation, summed by tetrahedra, without the spins' canting", "program": "dft", "known_error": "On 20 ferromagnetic metals in our tests, given their measured structures and orders, it had the measured easy direction for 16 and the anisotropy constant within a factor of two for 10, but another order can reverse its sign. r²SCAN has no unique form for spins that can tilt. On 60 random magnets with small cells, in the DFT code but with smearing, older PAW data and coarser k-meshes, the spin–orbit part in its multicollinear form, which we trust less, differed from the projected form's by a median of 21%, and had the other sign for 6."}, "notes": ["The anisotropy field is 2K/M, the magnetic hardness is √(K/μ₀M²), and the bound on the energy product is for a coercivity as large as that field.", "The anisotropy is for 0 K, and includes the dipolar energy. We haven't tested the orbital moments against measurements.", "An element's sites are numbered as they come in the structure.", "The remaining notes are on the crystal's structure and ground state.", "r²SCAN puts the magnetic metals Cr, Fe and Co too low in energy beside many of their compounds, so one that has been made can seem unstable, most of all where that element is among its competing phases.", "r²SCAN can give a metal moments that are too large, or that the real one lacks, and can choose the wrong order."], "caution": "Some of these results are doubtful; see the notes after them.", "structure": {"cell": {"a": 3.495, "c": 10.469}, "sites": [["Co", "1a", 0, 0, 0], ["Ni", "1c", 0.5, 0.5, 0], ["Ni", "2e", 0, 0.5, 0.5], ["Ni", "2h", 0.5, 0.5, 0.3325], ["Ni", "4i", 0, 0.5, 0.1638], ["Cu", "2g", 0, 0, 0.3332]], "relaxed_in": "r²SCAN", "starting_structure": "a calculated one from the Alexandria database"}, "values": {"anisotropy_constant_MJ_per_m3": 0.17, "anisotropy_energy_meV_per_magnetic_atom": 0.014, "easy_axis": "c", "direction_is_clear_of_the_k_point_error": true, "anisotropy_field_T": 0.62, "magnetic_hardness_parameter": 0.67, "bound_on_the_energy_product_kJ_per_m3": 95, "spin_magnetisation_T": 0.69, "orbital_moments_μB": {"spins along c": {"Co": 0.088, "Ni1": 0.053, "Ni2": 0.044, "Ni3": 0.049, "Ni4": 0.045}, "spins along a": {"Co": 0.077, "Ni1": 0.045, "Ni2": 0.046, "Ni3": 0.045, "Ni4": 0.05}}}, "ground_state": {"method": "r²SCAN", "program": "dft", "energy_above_hull_meV_per_atom": 38, "magnetic_order": "ferromagnetic"}, "notes_on_the_results": {"notes": ["Spin–orbit coupling is added to the collinear state by second variation. In r²SCAN the spin moments within atomic spheres are Co 2.10, Ni1 0.79, Ni2 0.59, Ni3 0.62, Ni4 0.73 μB. The magnetic atoms are taken to be those of Co, Ni1, Ni2, Ni3 and Ni4.", "The easy axis is c. Spins at right angles to it, along a, cost 0.0136 meV per magnetic atom more, so K = 0.171 MJ/m³, to within about 0.041 from the k-points and how they are summed.", "In meV per magnetic atom, the energy along a less that along c is made of +0.0104 from spin–orbit coupling in second variation with smearing, +0.0066 from removing the smearing and −0.0033 from the dipolar fields between the atoms (without a sample's shape). Half the change in each element's spin–orbit energy is Co +0.0288, Ni −0.0220, Cu +0.0033. That splits what two elements cause together equally between them, and would add up to the first part if second order were exact. The shares leave out what removing the smearing adds, so they are at best a rough guide to which element causes the anisotropy.", "Orbital moments are means over a site's atoms, projected on orthogonalised (Löwdin) atomic orbitals, in second variation, and positive where parallel to the atom's spin.", "The elements' parts nearly cancel, so second variation may be far off a self-consistent result.", "The dipolar part is summed over the spin density of the run without spin–orbit coupling. It leaves out each atom's field on itself, taking an atom to be all the points that lie nearest to it.", "In its projected form, r²SCAN sees the spin density only along the direction that is being tested, so a tilt of the spins away from that direction has no exchange field. Symmetry lets the spins cant when they lie along some of these directions. The projected form leaves out the energy of that canting, which can exceed the whole anisotropy, and reverse its sign.", "The finest k-mesh has 2,304 points. The directions' energies are summed on it by tetrahedra, which have no smearing but converge more slowly with the k-mesh. The density, the spin and orbital moments and the elements' shares have a Gaussian smearing of 0.1 eV. The PAW data and the cutoff, of 561 eV, are the defaults of the DFT code."]}, "run_times": {"this_property": ["r²SCAN single point (12 atoms, 288 k-points, spin-polarised): 56 s on 4 vCPUs (Intel Xeon).", "NumPy and SciPy, dipolar sum over the spin density: 8 s on 4 vCPUs (Intel Xeon).", "r²SCAN single point with force-theorem magnetic anisotropy, continued from the converged state (12 atoms, 288 k-points, 2,304-point k-mesh for the non-self-consistent bands, spin-polarised): 8.4 min on 4 vCPUs (Intel Xeon).", "Together these used 38 vCPU-minutes."]}}